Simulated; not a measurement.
{"material": "TiAl(101) on BiOCl(001) (matlockite structure)", "family": "metal films on ceramics with which they would react", "design": {"metal": "TiAl(101)", "substrate": "BiOCl(001)"}, "interface": "TiAl(101) on BiOCl(001) (matlockite structure)", "metal_structure": "L1₀", "model": "A clean film on a clean face, at 0 K. It is strained to a common cell with at least six of its atoms to a layer, and never to a smaller one or a multiple of that, even where the two lattices match, so it usually meets the face at many different sites. The work of adhesion is the work to part them, or twice the metal's surface energy if that is less. The contact angle follows from it by the Young–Dupré equation.", "method": "r²SCAN+rVV10 with PAW at 450 eV, in the DFT code. The learned potential PET-MAD searched for the face's reconstruction and the film's placing, and DFT relaxed the lowest that it found, with the ceramic's lower half held and the film's outer layers rigid. There is no dipole correction. Each material's crystal and surface energy, and an insulator's band edges, were calculated once beforehand, and aren't among this design's timed runs.", "check_against_measurements": {"summary": "This method failed its check. On 45 pairs that would react, changes in the work of adhesion were 1.3 J/m² from those of liquid drops, mostly read at second hand, where 0.45 was allowed and predicting none gives 0.94. Under half of the large changes had the right sign. The drops' works were divided by 0.78, for temperature. A real drop lies on the products of its reaction, while this film lies on the unreacted crystal. The angle was not scored, and the height and any barrier are unchecked.", "properties": {}}, "warnings": ["A barrier below about 1 eV may be no barrier at all, since r²SCAN's Fermi level stops near its own conduction edge, which lies up to 0.8 eV below HSE06's.", "There is no spin–orbit coupling, which weakens the bonds of metallic bismuth, and lowers the conduction edge of a compound of lead or bismuth.", "The film is perfectly ordered, and none of its elements is let gather at a face. Its contact angle is only formal."], "caution": "Some of these results are doubtful; see the notes after them.", "work_of_adhesion_J_per_m2": 0.44, "work_to_part_J_per_m2": 0.44, "work_to_part_before_sides_relax_J_per_m2": 0.73, "work_to_part_by_PET_MAD_J_per_m2": 0.37, "given_back_as_sides_relax_J_per_m2": {"film": 0.11, "ceramic": 0.18}, "contact_angle_degrees": 142, "metal_surface_energy_J_per_m2": 2.05, "ceramic_surface_energy_mean_of_both_faces_J_per_m2": 0.21, "first_layer_above_highest_ceramic_atom_angstrom": 2.26, "first_layer_to_nearest_ceramic_atom": {"Al–Cl": {"least_angstrom": 2.92, "mean_angstrom": 3.29, "film_atoms": 6, "film_atoms_near_the_least": 3, "near_means_within_angstrom": 0.35}, "Al–Bi": {"least_angstrom": 4.11, "mean_angstrom": 4.39, "film_atoms": 6, "film_atoms_near_the_least": 3, "near_means_within_angstrom": 0.35}, "Al–O": {"least_angstrom": 5.43, "mean_angstrom": 5.5, "film_atoms": 6, "film_atoms_near_the_least": 6, "near_means_within_angstrom": 0.35}, "Ti–Cl": {"least_angstrom": 2.57, "mean_angstrom": 2.72, "film_atoms": 6, "film_atoms_near_the_least": 6, "near_means_within_angstrom": 0.35}, "Ti–Bi": {"least_angstrom": 4.25, "mean_angstrom": 4.42, "film_atoms": 6, "film_atoms_near_the_least": 5, "near_means_within_angstrom": 0.35}, "Ti–O": {"least_angstrom": 5.22, "mean_angstrom": 5.39, "film_atoms": 6, "film_atoms_near_the_least": 5, "near_means_within_angstrom": 0.35}}, "in_the_top_angstrom_of_a_cell_of_the_bare_face": "1 Cl", "area_angstrom2": 75.5, "film_principal_strains": [-0.0301, -0.0622], "angle_as_laid_between_film_shortest_in_plane_bond_and_face_shortest_repeat_degrees": 14.0, "k_mesh": [5, 2, 1], "electron_barrier_with_HSE06_edges_eV": -0.21, "ceramic_HSE06_gap_on_its_mesh_eV": 3.64, "barrier_range_over_the_middle_atoms_eV": 0.33, "barrier_definition": "The bulk's HSE06 conduction edge, lined up on the electrostatic potential at the slab's middle atoms, less the slab's r²SCAN+rVV10 Fermi level. The range is the span of those atoms' line-ups. That span is between single sites of a thin, relaxed slab, and isn't the mean's error. In 173 test designs the innermost atoms alone moved the mean by at most about 0.25 eV.", "bulk_HSE06_and_r2SCAN_edges_seconds_on_16_CPUs": 21, "crystals": ["BiOCl is indexed in P4/nmm, with a = 3.887 Å, c = 7.375 Å, as DFT relaxed it. It started from the Crystallography Open Database's entry 4509949, which PET-MAD relaxed first.", "TiAl is indexed in P4/mmm, with a = 2.806 Å, c = 4.057 Å, as DFT relaxed it. It started from the Materials Project's entry mp-1953, which PET-MAD relaxed first."], "structure_relaxed_by_PET_MAD": {"cell_angstrom": [[3.887, 3.887, 0.0], [-7.774, 11.661, 0.0], [0.0, 0.0, 33.526]], "elements": ["Cl", "Cl", "Cl", "Cl", "Cl", "Bi", "Bi", "Bi", "Bi", "Bi", "O", "O", "O", "O", "O", "O", "O", "O", "O", "O", "Bi", "Bi", "Bi", "Bi", "Bi", "Cl", "Cl", "Cl", "Cl", "Cl", "Cl", "Cl", "Cl", "Cl", "Cl", "Bi", "Bi", "Bi", "Bi", "Bi", "O", "O", "O", "O", "O", "O", "O", "O", "O", "O", "Bi", "Bi", "Bi", "Bi", "Bi", "Cl", "Cl", "Cl", "Cl", "Cl", "Ti", "Ti", "Ti", "Ti", "Ti", "Ti", "Al", "Al", "Al", "Al", "Al", "Al", "Ti", "Ti", "Ti", "Ti", "Ti", "Ti", "Al", "Al", "Al", "Al", "Al", "Al", "Ti", "Ti", "Ti", "Ti", "Ti", "Ti", "Al", "Al", "Al", "Al", "Al", "Al", "Ti", "Ti", "Ti", "Ti", "Ti", "Ti", "Al", "Al", "Al", "Al", "Al", "Al"], "positions_angstrom": [[-1.946, 7.771, 5.5], [-1.946, 11.658, 5.5], [-5.833, 11.658, 5.5], [1.941, 3.884, 5.5], [-1.946, 3.884, 5.5], [-3.888, 9.715, 6.869], [-3.888, 13.602, 6.869], [-0.002, 1.941, 6.869], [-0.002, 5.828, 6.869], [-0.002, 9.715, 6.869], [-3.888, 7.771, 8.122], [-3.888, 11.658, 8.122], [-3.888, 15.545, 8.122], [-0.002, 3.884, 8.122], [-0.002, 7.771, 8.122], [-1.945, 9.715, 8.122], [-5.832, 9.715, 8.122], [-5.832, 13.602, 8.122], [1.942, 5.828, 8.122], [-1.945, 5.828, 8.122], [-1.946, 7.771, 9.376], [-1.946, 11.658, 9.376], [-5.833, 11.658, 9.376], [1.941, 3.884, 9.376], [-1.946, 3.884, 9.376], [-3.887, 9.717, 10.712], [-3.887, 13.604, 10.712], [-0.0, 1.943, 10.712], [0.0, 5.83, 10.712], [-3.887, 5.83, 10.712], [-1.95, 7.784, 13.092], [-1.858, 11.64, 13.071], [-5.741, 11.648, 13.003], [1.959, 3.896, 12.976], [-1.984, 3.913, 13.022], [-3.821, 9.739, 14.342], [-3.799, 13.61, 14.212], [0.026, 1.955, 14.174], [-0.011, 5.824, 14.255], [0.024, 9.711, 14.372], [-3.848, 7.788, 15.684], [-3.784, 11.714, 15.604], [-3.82, 15.557, 15.475], [-0.008, 3.879, 15.522], [-0.012, 7.726, 15.642], [-1.921, 9.729, 15.728], [-5.752, 9.757, 15.62], [-5.765, 13.624, 15.451], [1.937, 5.817, 15.496], [-1.923, 5.8, 15.668], [-1.91, 7.76, 16.873], [-1.91, 11.72, 16.854], [-5.813, 11.745, 16.743], [2.006, 3.863, 16.682], [-1.89, 3.811, 16.772], [-3.852, 10.048, 18.65], [-3.778, 13.98, 18.329], [0.028, 1.877, 17.976], [0.089, 5.098, 18.844], [0.015, 9.572, 18.331], [-3.913, 15.079, 20.856], [-1.282, 14.467, 20.949], [-6.504, 15.783, 21.018], [-7.775, 20.992, 20.884], [-5.167, 20.334, 21.01], [-10.416, 21.614, 20.955], [-3.224, 12.529, 21.1], [-8.46, 23.522, 21.086], [-1.967, 17.043, 20.972], [-7.082, 18.451, 21.061], [-4.548, 17.709, 20.996], [-5.826, 22.929, 20.977], [-0.845, 15.9, 23.382], [-9.911, 23.019, 23.418], [-3.437, 16.547, 23.349], [-4.709, 21.753, 23.378], [-6.022, 17.211, 23.387], [-7.304, 22.393, 23.38], [-2.783, 13.971, 23.322], [-7.971, 24.984, 23.333], [-5.372, 14.61, 23.311], [-6.658, 19.826, 23.345], [-4.077, 19.155, 23.337], [-9.252, 20.454, 23.307], [-4.251, 13.55, 25.718], [-9.434, 24.563, 25.718], [-2.956, 18.085, 25.718], [-8.138, 19.381, 25.718], [-5.547, 18.733, 25.718], [-6.842, 23.915, 25.718], [-2.308, 15.494, 25.718], [-7.49, 26.506, 25.718], [-4.899, 16.142, 25.718], [-6.195, 21.324, 25.718], [-3.604, 20.676, 25.718], [-8.786, 21.972, 25.718], [-3.832, 15.018, 28.026], [-1.241, 14.37, 28.026], [-6.423, 15.666, 28.026], [-7.719, 20.848, 28.026], [-5.128, 20.2, 28.026], [-10.31, 21.496, 28.026], [-3.184, 12.427, 28.026], [-8.367, 23.439, 28.026], [-1.889, 16.961, 28.026], [-7.071, 18.257, 28.026], [-4.48, 17.609, 28.026], [-5.775, 22.792, 28.026]]}, "structure_relaxed_by_DFT": {"cell_angstrom": [[3.887, 3.887, 0.0], [-7.774, 11.661, 0.0], [0.0, 0.0, 33.526]], "elements": ["Cl", "Cl", "Cl", "Cl", "Cl", "Bi", "Bi", "Bi", "Bi", "Bi", "O", "O", "O", "O", "O", "O", "O", "O", "O", "O", "Bi", "Bi", "Bi", "Bi", "Bi", "Cl", "Cl", "Cl", "Cl", "Cl", "Cl", "Cl", "Cl", "Cl", "Cl", "Bi", "Bi", "Bi", "Bi", "Bi", "O", "O", "O", "O", "O", "O", "O", "O", "O", "O", "Bi", "Bi", "Bi", "Bi", "Bi", "Cl", "Cl", "Cl", "Cl", "Cl", "Ti", "Ti", "Ti", "Ti", "Ti", "Ti", "Al", "Al", "Al", "Al", "Al", "Al", "Ti", "Ti", "Ti", "Ti", "Ti", "Ti", "Al", "Al", "Al", "Al", "Al", "Al", "Ti", "Ti", "Ti", "Ti", "Ti", "Ti", "Al", "Al", "Al", "Al", "Al", "Al", "Ti", "Ti", "Ti", "Ti", "Ti", "Ti", "Al", "Al", "Al", "Al", "Al", "Al"], "positions_angstrom": [[-1.946, 7.771, 5.5], [-1.946, 11.658, 5.5], [-5.833, 11.658, 5.5], [1.941, 3.884, 5.5], [-1.946, 3.884, 5.5], [-3.888, 9.715, 6.869], [-3.888, 13.602, 6.869], [-0.002, 1.941, 6.869], [-0.002, 5.828, 6.869], [-0.002, 9.715, 6.869], [-3.888, 7.771, 8.122], [-3.888, 11.658, 8.122], [-3.888, 15.545, 8.122], [-0.002, 3.884, 8.122], [-0.002, 7.771, 8.122], [-1.945, 9.715, 8.122], [-5.832, 9.715, 8.122], [-5.832, 13.602, 8.122], [1.942, 5.828, 8.122], [-1.945, 5.828, 8.122], [-1.946, 7.771, 9.376], [-1.946, 11.658, 9.376], [-5.833, 11.658, 9.376], [1.941, 3.884, 9.376], [-1.946, 3.884, 9.376], [-3.887, 9.717, 10.712], [-3.887, 13.604, 10.712], [0.0, 1.943, 10.712], [0.0, 5.83, 10.712], [-3.887, 5.83, 10.712], [-1.954, 7.796, 13.056], [-1.858, 11.657, 13.047], [-5.749, 11.668, 12.989], [1.954, 3.898, 12.958], [-1.994, 3.912, 13.003], [-3.822, 9.75, 14.389], [-3.808, 13.626, 14.284], [0.011, 1.962, 14.259], [-0.019, 5.828, 14.312], [0.018, 9.718, 14.417], [-3.84, 7.804, 15.698], [-3.788, 11.727, 15.629], [-3.831, 15.572, 15.512], [-0.023, 3.884, 15.551], [-0.028, 7.738, 15.646], [-1.917, 9.739, 15.734], [-5.746, 9.766, 15.634], [-5.768, 13.637, 15.49], [1.914, 5.818, 15.526], [-1.933, 5.813, 15.69], [-1.909, 7.761, 16.898], [-1.912, 11.736, 16.884], [-5.816, 11.753, 16.803], [1.987, 3.866, 16.745], [-1.908, 3.812, 16.844], [-3.828, 9.985, 18.545], [-3.794, 13.917, 18.222], [0.025, 1.916, 17.951], [-0.09, 5.194, 18.692], [0.025, 9.643, 18.307], [-3.928, 15.057, 20.817], [-1.295, 14.459, 20.904], [-6.527, 15.748, 20.992], [-7.791, 20.961, 20.856], [-5.193, 20.304, 20.946], [-10.438, 21.595, 20.894], [-3.232, 12.507, 21.08], [-8.477, 23.501, 21.075], [-1.98, 17.022, 20.912], [-7.098, 18.421, 21.033], [-4.567, 17.678, 20.94], [-5.845, 22.912, 20.989], [-0.849, 15.89, 23.355], [-9.919, 23.008, 23.389], [-3.435, 16.544, 23.3], [-4.718, 21.742, 23.341], [-6.019, 17.208, 23.353], [-7.313, 22.382, 23.352], [-2.788, 13.956, 23.269], [-7.979, 24.966, 23.277], [-5.376, 14.596, 23.254], [-6.668, 19.806, 23.288], [-4.084, 19.142, 23.283], [-9.261, 20.437, 23.257], [-4.25, 13.549, 25.662], [-9.432, 24.562, 25.662], [-2.954, 18.084, 25.662], [-8.137, 19.38, 25.662], [-5.546, 18.732, 25.662], [-6.841, 23.914, 25.662], [-2.307, 15.493, 25.662], [-7.489, 26.505, 25.662], [-4.898, 16.14, 25.662], [-6.193, 21.323, 25.662], [-3.602, 20.675, 25.662], [-8.785, 21.971, 25.662], [-3.831, 15.017, 27.97], [-1.24, 14.369, 27.97], [-6.422, 15.664, 27.97], [-7.718, 20.847, 27.97], [-5.126, 20.199, 27.97], [-10.309, 21.495, 27.97], [-3.183, 12.426, 27.97], [-8.365, 23.438, 27.97], [-1.887, 16.96, 27.97], [-7.07, 18.256, 27.97], [-4.478, 17.608, 27.97], [-5.774, 22.79, 27.97]]}, "notes_on_the_results": {"known_limit": "The work to part is the strained film's, while the metal's surface energy is the unstrained one. The contact angle, the cap on the work of adhesion and any interface energy therefore mix the two, and may be biased where the strain changes the film's area by over 5%, as it does in this cell. The size of that bias wasn't calculated. The size of a negative barrier is unsure. Such a value says only that this method finds no barrier, with r²SCAN+rVV10's Fermi level above even HSE06's bulk conduction edge. Electrons can then enter the ceramic and bend its bands over 1 to 3 nm, so the value depends on the depth at which it's read, which here is the middle of a thin slab. On TiO₂ and titanates, and less so on NaTaO₃ and WO₃, a negative value may come more from the line-up than from bending, as it depends on which atoms place the edge. Which atoms place the edge correctly wasn't established.", "warnings": ["The ceramic's top, from which the height is taken, is at its highest Cl, and 0.57 Å above the bare face's. Of the atoms in its outer 1 Å, 4 of 5 Cl have risen by 0.10 to 0.57 Å and 1 of 5 Cl has sunk by 0.17 Å.", "By PET-MAD's energies of known phases, these two would react, by 0.81 eV an atom. This is their contact before any new phase has grown."]}, "run_times": ["search of a film's placings with PET-MAD (108 atoms): 82 s on 16 vCPUs (AMD EPYC).", "r²SCAN+rVV10 relaxation of a slab, 5 runs (48 to 108 atoms): 43 to 662 s each on 16 vCPUs (AMD EPYC, Intel Xeon).", "r²SCAN+rVV10 levels of a slab (108 atoms): 95 s on 16 vCPUs (Intel Xeon)."]}